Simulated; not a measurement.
{"formula": "AgSn2As3", "space_group": "Cc", "property": "orbital make-up of the electronic states", "method": {"name": "r²SCAN+rVV10, with Löwdin's projections of the states", "program": "our DFT code", "known_error": "In our tests on 61 crystals, our DFT code and VASP agreed within 0.05 eV on a centre and 1 point on a share nine times in ten, but another choice of orbitals often changes a share by 10 to 60% of itself, and typically moves a centre by 0.1 eV, or by 0.3 for an early metal's d and 0.7 for a metal's p."}, "notes": ["Our DFT code projects the states on free atoms' orbitals, made orthogonal by Löwdin's method, and our own script averages over energy, so counts and shares are approximate.", "A shell's centre is the mean energy of the middle 80% of its filled states, over all its element's atoms, and its marks are the means around their 10% and 90% points. Its count includes its share of the bonds, so a formally empty shell has one too.", "Energies are from the Fermi level, and states are counted down to −12 eV, or −17 for Sn 5s, Sn 5p, As 4s and As 4p. A shell may have gaps between its marks, so its centre is a mean and needn't be a level. Weight in a distant band can pull a mark far out, and the centre too.", "Densities of states are of both spins, and are converged to about 5%, except beside narrow peaks and in dips. Those at the Fermi level are averaged over about 0.1 eV, so beside a steep edge they take in its tail.", "The rest of the states lies in shells that aren't named, such as most elements' outer s, or in no orbital, as between the atoms. Most metals' empty p shells aren't projected on, so their neighbours' counts and shares take in part of that weight.", "These states are calculated without spin–orbit coupling, which would split Sn 5p."], "caution": "The crystal's structure or ground state is in some doubt; see the notes after the results.", "structure": {"cell": {"a": 7.34, "b": 12.838, "c": 7.367, "beta": 108.94}, "sites": [["Ag", "4a", 0, 0.084, 0], ["Sn", "4a", 0.0039, 0.2505, 0.51], ["Sn", "4a", 0.0267, 0.4181, 0.012], ["As", "4a", 0.3727, 0.0805, 0.1315], ["As", "4a", 0.3876, 0.2508, 0.6277], ["As", "4a", 0.3981, 0.4192, 0.1368]], "relaxed_in": "r²SCAN+rVV10", "starting_structure": "a calculated one from the Alexandria database"}, "values": {"filled_shells": {"Ag 4d": {"electrons_per_atom": 9.8, "centre_eV": -4.62, "lower_mark_eV": -5.3, "upper_mark_eV": -2.7}, "Sn 5s": {"electrons_per_atom": 1.3, "centre_eV": -8.39, "lower_mark_eV": -12.6, "upper_mark_eV": -4.9}, "Sn 5p": {"electrons_per_atom": 2.2, "centre_eV": null, "lower_mark_eV": null, "upper_mark_eV": -1.9}, "As 4s": {"electrons_per_atom": 1.7, "centre_eV": -11.35, "lower_mark_eV": -12.7, "upper_mark_eV": -5.2}, "As 4p": {"electrons_per_atom": 3.7, "centre_eV": -3.39, "lower_mark_eV": -6.8, "upper_mark_eV": -1.0}}, "states_at_the_fermi_level_per_eV_per_atom": 0.015, "mean_states_per_eV_per_atom_in_ranges_from_the_fermi_level": {"−1.5 to 0 eV": 0.32, "−0.3 to 0 eV": 0.054, "0 to 0.3 eV": 0.029, "0 to 1.5 eV": 0.35}, "shares_at_the_fermi_level_percent": {"As 4p": 61, "Sn 5p": 10, "Sn 5s": 10, "Ag 4d": 8, "As 4s": 5, "the rest": 5}, "states_at_the_fermi_level_per_eV_per_atom_of_its_element": {"Ag 4d": 0.007, "Sn 5s": 0.004, "Sn 5p": 0.005, "As 4s": 0.002, "As 4p": 0.018}}, "ground_state": {"method": "r²SCAN+rVV10", "program": "our DFT code", "energy_above_hull_meV_per_atom": 39, "magnetic_order": "none"}, "notes_on_the_results": {"notes": ["Part of Sn 5p lies far down, among the s bands, which pull its lower mark down to −11.8 eV, and can pull its centre too, which comes out at −4.73 eV, so neither is given as a value.", "Within 1.5 eV of the Fermi level the density of states, per eV and atom and averaged over about 0.1 eV, is highest (0.81) at +1.35 eV. Within 1.5 eV of the Fermi level it is lowest (0.012) at +0.05 eV.", "The remaining notes are on the crystal's structure and ground state.", "The ground state's bands, in r²SCAN+rVV10, touch or overlap only slightly, and that functional can close a real gap."]}, "run_times": {"this_property": ["Our DFT code, r²SCAN+rVV10 single point with density of states (12 atoms, 5×5×5 k-mesh, 1,210-point k-mesh for the density of states): 2.0 min on 16 vCPUs (AMD EPYC)."]}}